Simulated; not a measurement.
{"formula": "CaSeO4", "space_group": "I4_1/a", "property": "point defect", "of": {"defect": "Mg on Ca's site"}, "method": {"name": "HSE06 supercell at one k-point, with the atoms held where r²SCAN left them after a search in PBEsol, and corrected for its size", "program": "VASP 6.6.1, with our DFT code for the band gap and the permittivities, and pydefect 0.10.1 for the correction", "known_error": "This sort of defect wasn't checked systematically, but donors' levels deeper than 0.1 eV were 0.3 eV from measured ones on average, and anion vacancies' 0.5 eV; it binds localised holes less deeply than our study in r²SCAN, by up to 2 eV in the widest gaps."}, "notes": ["Charges from +2 to −2 were calculated, in a supercell of 60 atoms whose images lie 9.9 Å apart. There, at one mean-value k-point, away from Γ, VASP relaxed 18 defect structures with PBEsol, and then, with r²SCAN, the best at each charge that the defect held. A relaxation stops, often at its first step in the second functional, once it is predicted to gain under 4 meV more in the first or 8 meV in the second, and that gain is counted. One that runs out of steps may have up to 50 meV left. The size correction (after Kumagai and Oba) uses a static permittivity of 8.7 to 10.1 by axis.", "An electron that might trap itself beside it wasn't sought.", "The remaining notes are on the crystal's structure and ground state.", "The gap in r²SCAN is typically 20 to 30% too narrow, by our tests."], "caution": "Some of these results are doubtful; see the notes after them.", "structure": {"origin_choice": 2, "cell": {"a": 5.055, "c": 11.631}, "sites": [["Ca", "4a", 0, 0.25, 0.125], ["Se", "4b", 0, 0.25, 0.625], ["O", "16f", 0.1319, 0.009, 0.7014]], "relaxed_in": "r²SCAN", "starting_structure": "a calculated one from the Materials Project"}, "values": {"stable_charges": null, "transition_levels": null}, "ground_state": {"method": "r²SCAN", "program": "our DFT code", "energy_above_hull_meV_per_atom": 0, "magnetic_order": "none"}, "notes_on_the_results": {"notes": ["VASP then ran HSE06 on five of the defect's structures and on the perfect cell, with the atoms held. Those are the states that were stable in r²SCAN or might become so, and the hybrid hasn't tested any other charge. The valence-band top is the perfect cell's highest level, moved by r²SCAN's step from its k-point to the true top, and the gap of 5.8 eV is HSE06's by our DFT code.", "Its levels in HSE06 aren't settled, since the study in r²SCAN, with self-interaction taken out, traps a hole on it, and the hybrid binds it less than that study does, and by under 0.6 eV if at all, on a structure from that study.", "Counting from the valence-band top, the study from r²SCAN's energies, in the same gap, has (+2/+1) unsettled at 0.20 eV; (+1/0) at 1.02 eV; (0/−2) at 4.77 eV. That study's energy at a charge of +1 isn't plain r²SCAN's, whose self-interaction tends to spread a carrier. The trapped hole's energy is taken from its orbital, as calculated in the same structure without that carrier. Not all of that study's levels are settled.", "These further numbers aren't settled. By HSE06's own states, at +2, +1, 0, −1 and −2, the metastable (+1/0) lies 0.37 eV above the valence-band top, (+2/0) lies 0.61 eV above the valence-band top and (0/−2) lies 0.82 eV below the conduction-band bottom.", "Another form of this crystal is 1 meV per atom lower, so this one may be unstable to a distortion that this supercell can't hold."]}, "run_times": {"this_property": ["Our DFT code, r²SCAN single point (12 atoms, 75 k-points): 6 s on 4 vCPUs (AMD EPYC).", "Our DFT code, HSE06 single point with band energies (12 atoms, 32 k-points, bands at 1 k-point): 21 s on 16 vCPUs (AMD EPYC).", "Our DFT code, r²SCAN single point with band energies (12 atoms, 128 k-points, bands at 4 k-points): 9 s on 4 vCPUs (AMD EPYC).", "Our DFT code, r²SCAN DFPT Γ-point phonons, permittivity and Born charges with their ground state (12 atoms, 75 k-points, further k-points of its own for the field's response): 24 s on 16 vCPUs (Intel Xeon).", "pydefect, finite-size charge corrections, 27 runs: 2 to 3 s each on 4 vCPUs, summing to 59 s.", "Its runs, timed or not, include those on the perfect crystal, and the semilocal search for the defect's structures."]}}